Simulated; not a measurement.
{"film": "amorphous Ga–Zn oxide (Ga:Zn = 1:1)", "defect": "one added H", "method": "Plane-wave PAW DFT in VASP 6.6.1, with the potentials In_d, Ga_d_GW, Zn, O and H, at 450 eV, in a periodic amorphous cell of about 72 metal atoms, made self-consistent at the one k-point (¼, ¼, ¼). Each run begins with a rough one in PBEsol, which in a charged cell gives a BRMIX warning, as it starts from neutral atoms. Every run is a single point at a structure that r²SCAN relaxed in our DFT code, in a cell that a learned potential had quenched. A defect's structure is a minimum from a search about one site. It needn't be the lowest there, nor its charge the stable one. The cell has one defect for about 100 O, and a uniform background cancels any charge. Its O are matched to the perfect film's by the least movement, which also names any vacant site, and a distance from the defect is from the nearest of that site and its H. The O K edge is the absorption of X-rays by one O's 1s electron, in the dipole approximation, as the mean of three polarisations. The cell is made self-consistent, without spin, with a whole 1s electron or half of one taken from that O and from the cell, in the meta-GGA r²SCAN or LAK. With that density held, the empty levels are found at four special k-points. A line's energy is its level, plus the cost in total energy of the whole hole in the same functional, plus one constant for each method, which puts crystalline ZnO's highest peak at 537.6 eV, the median of seven published spectra, which span 1.1 eV. Lines are Gaussians, 1 eV wide at half height, and there are no vibrations or excitations of a second electron. Everything is for 528 to 548 eV. The edge is where the cross-section first reaches 0.25 Mb, the mean energy is weighted by it, and a peak is a maximum that stands out by 3% of the highest. An initial-state shift is the depth of r²SCAN's 1s level with no hole, less the mean in the perfect cell. For that, the levels of the half of the atoms that lie furthest from the defect are aligned with the perfect cell's. The O is the hydroxyl's, or at a vacancy the one within 4 Å whose level the vacancy changes most, up or down. It's compared with the O at the same site of the perfect film. A film's spectrum would be the mean over all its O. The initial-state shifts aren't corrected for the charged defect's periodic images or background. In, Ga and Zn count as bonded to O within 2.65, 2.35 and 2.5 Å, and to H within 2.45, 2.2 and 2.25, and H to O within 1.3.", "film's_making": "The film is modelled by 8 cubic, periodic and stoichiometric cells of 162 atoms, with no surface and no hydrogen of their own. A learned potential cooled each from a melt, at 10 K/ps from 1,900 to 700 K, at no pressure. r²SCAN relaxed the cells to zero pressure, though a cube keeps a shear stress of about 1 GPa, and aged them: it put a vacancy (neutral, and +2) or a proton at each O, or a hydride beside each metal atom, relaxed, undid that and relaxed again, and kept any form that was over 0.04 eV lower with no O–O or metal–metal bond. A wider search can still find lower ones. A sputtered or ALD film isn't made so, and its structure may differ.", "known_errors": "At three sites in r²SCAN with a whole hole, a 3×3×3 mesh in place of the four k-points changed the cross-section by 1% on average, and moved the edge and peaks by at most 0.1 eV, though a faint peak can come or go. No larger cell was tried, and no second code has repeated a spectrum.", "lab_check": "Six measured peaks of crystalline β-Ga₂O₃, In₂O₃ and Mg(OH)₂ were compared with our nearest ones. On the scale that we had fixed beforehand, from the highest peaks of ZnO and MgO, r²SCAN's with a whole hole were 1.0 eV off on average, or 30% of the peaks' spacing, which misses our bar of 15%. That matched different peaks of MgO, so after seeing the spectra we set the scale here on ZnO alone. On it the miss is 0.5 eV (15%) with a whole hole in either functional, which is no fresh test. Half a hole does as well on the oxides, but gives no separate first peak in the hydroxide. The heights weren't checked, and we found no measured spectrum of a film like these or of a defect.", "series": "O K edges: added H atoms in amorphous Ga–Zn oxide (Ga:Zn = 1:1)", "cell": {"name": "cell 4, site 148, from a later search", "atoms_with_no_defect": "Ga36 Zn36 O90", "side_Å": 12.64, "film's_density_g/cm³": 5.17}, "charge": "+1", "hydrogen_is": "a hydroxyl", "atoms_within_4_Å_of_the_defect_or_described_below,_by_their_numbers_in_this_cell,_xyz_in_Å": "H 162: 0.00 0.00 0.00; O 115: 0.70 0.42 -0.52; Zn 56: 0.90 -0.85 -1.97; Zn 69: -1.40 0.45 1.84; O 73: 0.50 0.20 2.36; Zn 57: 1.66 1.26 1.28; O 150: -1.89 -1.32 1.09; Zn 41: -0.09 1.64 -2.01; O 95: -1.49 2.12 0.71; O 101: -0.14 -2.44 -1.95; O 91: 1.35 3.15 0.92; O 117: -1.97 1.98 -2.19; Ga 11: -1.26 -2.99 1.53; O 105: 0.60 0.50 -3.53; Ga 8: 1.02 -1.30 3.26; Ga 23: -2.96 2.15 -0.52; Ga 9: -1.91 -2.24 -2.36; O 93: -3.75 0.48 -0.09; Ga 6: -0.44 3.63 1.02; O 88: 1.00 3.16 -1.91; O 146: -2.21 -0.58 -3.11; O 151: 3.49 0.75 1.56; Ga 25: -3.68 -1.30 0.31; O 134: 0.12 -2.84 2.81", "O": "atom 115", "is": "a hydroxyl's O", "neighbours_(and_how_many_O_each_metal_has)": "Zn at 1.94 Å (4 O), Zn at 2.08 Å (4 O), Zn at 2.20 Å (4 O); H at 0.968 Å", "from_the_defect_Å": 0.97, "in_the_perfect_film": "Zn at 1.87 Å (4 O), Zn at 1.99 Å (4 O), Zn at 2.00 Å (4 O), Zn at 2.28 Å (5 O)", "moved_from_there_Å": 0.37, "initial-state_shift_in_r²SCAN_eV": 1.09, "of_which_the_change_from_the_perfect_film_eV": 1.34, "absorption_in_the_perfect_film": {"cross-section_in_Mb_at_every_0.5_eV_from_528_eV": {"r²SCAN, whole hole": "0.00 0.00 0.00 0.00 0.00 0.02 0.08 0.18 0.32 0.53 0.78 0.97 1.01 0.94 0.92 0.95 0.98 0.91 0.77 0.65 0.63 0.61 0.58 0.53 0.50 0.50 0.45 0.39 0.34 0.31 0.28 0.27 0.28 0.28 0.29 0.32 0.36 0.39 0.41 0.45 0.45", "r²SCAN, half a hole": "0.00 0.00 0.00 0.00 0.01 0.03 0.10 0.21 0.35 0.50 0.67 0.81 0.93 1.00 0.99 1.04 1.14 1.14 1.01 0.90 0.87 0.84 0.77 0.73 0.70 0.66 0.60 0.50 0.42 0.37 0.34 0.33 0.32 0.33 0.35 0.38 0.40 0.41 0.46 0.49 0.48", "LAK, whole hole": "0.00 0.00 0.00 0.00 0.01 0.06 0.14 0.23 0.38 0.62 0.83 0.95 0.91 0.85 0.87 0.96 0.97 0.87 0.74 0.64 0.63 0.59 0.54 0.48 0.45 0.45 0.41 0.37 0.34 0.31 0.28 0.27 0.27 0.28 0.29 0.32 0.36 0.39 0.42 0.44 0.43"}, "peaks_in_eV_(and_Mb)": {"r²SCAN, whole hole": "533.8 (1.02), 535.9 (0.98)", "r²SCAN, half a hole": "536.2 (1.16)", "LAK, whole hole": "533.6 (0.95), 535.8 (0.98)"}, "edge_eV": {"r²SCAN, whole hole": 531.77, "r²SCAN, half a hole": 531.65, "LAK, whole hole": 531.59}, "mean_energy_eV": {"r²SCAN, whole hole": 538.27, "r²SCAN, half a hole": 538.51, "LAK, whole hole": 538.17}}, "absorption_with_the_defect": {"cross-section_in_Mb_at_every_0.5_eV_from_528_eV": {"r²SCAN, whole hole": "0.00 0.00 0.00 0.00 0.00 0.00 0.00 0.00 0.00 0.04 0.15 0.27 0.39 0.66 1.07 1.36 1.43 1.38 1.38 1.27 1.08 0.80 0.58 0.47 0.45 0.49 0.56 0.56 0.50 0.43 0.39 0.36 0.36 0.37 0.38 0.40 0.42 0.42 0.41 0.40 0.42", "r²SCAN, half a hole": "0.00 0.00 0.00 0.00 0.00 0.00 0.00 0.00 0.00 0.02 0.06 0.14 0.26 0.41 0.61 0.81 0.94 1.06 1.31 1.67 1.69 1.29 0.93 0.75 0.69 0.71 0.75 0.77 0.67 0.55 0.49 0.44 0.42 0.42 0.44 0.45 0.47 0.48 0.49 0.51 0.52", "LAK, whole hole": "0.00 0.00 0.00 0.00 0.00 0.00 0.00 0.00 0.01 0.07 0.22 0.29 0.40 0.74 1.16 1.38 1.39 1.31 1.29 1.20 1.04 0.78 0.56 0.46 0.43 0.48 0.55 0.54 0.47 0.40 0.37 0.35 0.35 0.37 0.37 0.38 0.41 0.42 0.41 0.40 0.41"}, "peaks_in_eV_(and_Mb)": {"r²SCAN, whole hole": "535.9 (1.44), 541.2 (0.56)", "r²SCAN, half a hole": "537.7 (1.75), 541.3 (0.77)", "LAK, whole hole": "535.8 (1.41), 541.2 (0.56)"}, "edge_eV": {"r²SCAN, whole hole": 533.37, "r²SCAN, half a hole": 533.96, "LAK, whole hole": 533.13}, "mean_energy_eV": {"r²SCAN, whole hole": 539.16, "r²SCAN, half a hole": 539.88, "LAK, whole hole": 539.08}}, "change_from_the_perfect_film_eV": {"edge": {"r²SCAN, whole hole": 1.6, "r²SCAN, half a hole": 2.31, "LAK, whole hole": 1.54}, "mean energy": {"r²SCAN, whole hole": 0.89, "r²SCAN, half a hole": 1.37, "LAK, whole hole": 0.9}}, "run_times": ["r²SCAN ground state, with core levels and field gradients, in VASP, 2 runs (162 to 163 atoms): 352 to 557 s each on 16 vCPUs (AMD EPYC).", "r²SCAN single point with a core hole, and its absorption at that density, in VASP, 2 runs (162 to 163 atoms): 1,468 to 2,526 s each on 16 vCPUs (AMD EPYC).", "r²SCAN single point with half a core hole, and its absorption at that density, in VASP, 2 runs (162 to 163 atoms): 1,585 to 1,759 s each on 16 vCPUs (AMD EPYC, Intel Xeon).", "LAK single point with a core hole, and its absorption at that density, in VASP, 2 runs (162 to 163 atoms): 1,512 to 1,664 s each on 16 vCPUs (AMD EPYC).", "LAK ground state, with core levels and field gradients, in VASP, 2 runs (162 to 163 atoms): 627 to 723 s each on 16 vCPUs (AMD EPYC)."]}